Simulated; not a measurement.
{"formula": "TaVPd4", "space_group": "C2/m", "property": "orbital make-up of the electronic states", "method": {"name": "r²SCAN, with Löwdin's projections of the states", "program": "our DFT code", "known_error": "In our tests on 61 crystals, our DFT code and VASP agreed within 0.05 eV on a centre and 1 point on a share nine times in ten, but another choice of orbitals often changes a share by 10 to 60% of itself, and typically moves a centre by 0.1 eV, or by 0.3 for an early metal's d and 0.7 for a metal's p."}, "notes": ["Our DFT code projects the states on free atoms' orbitals, made orthogonal by Löwdin's method, and our own script averages over energy, so counts and shares are approximate.", "A shell's centre is the mean energy of the middle 80% of its filled states, over all its element's atoms, and its marks are the means around their 10% and 90% points. Its count includes its share of the bonds, so a formally empty shell has one too.", "Energies are from the Fermi level, and states are counted down to −12 eV, or −17 for Ta 5d and V 3d. A shell may have gaps between its marks, so its centre is a mean and needn't be a level. Weight in a distant band can pull a mark far out, and the centre too.", "Densities of states are of both spins, and are converged to about 5%, except beside narrow peaks and in dips. Those at the Fermi level are averaged over about 0.1 eV, so beside a steep edge they take in its tail.", "The rest of the states lies in shells that aren't named, such as most elements' outer s, or in no orbital, as between the atoms. Most metals' empty p shells aren't projected on, so their neighbours' counts and shares take in part of that weight.", "These states are calculated without spin–orbit coupling, which would split Ta 5d.", "The remaining notes are on the crystal's structure and ground state.", "A non-collinear magnetic order, of which none was calculated, may be lower.", "r²SCAN can give a metal moments that are too large, or that the real one lacks, and can choose the wrong order."], "structure": {"cell": {"a": 4.706, "b": 8.424, "c": 4.699, "beta": 104.02}, "sites": [["Ta", "2a", 0, 0, 0], ["V", "2d", 0, 0.5, 0.5], ["Pd", "4g", 0, 0.3379, 0], ["Pd", "4h", 0, 0.1628, 0.5]], "relaxed_in": "r²SCAN", "starting_structure": "a calculated one from the Alexandria database"}, "values": {"filled_shells": {"Ta 5d": {"electrons_per_atom": 3.8, "centre_eV": -2.96, "lower_mark_eV": -5.4, "upper_mark_eV": -0.5}, "V 3d": {"electrons_per_atom": 3.8, "centre_eV": -1.73, "lower_mark_eV": -4.7, "upper_mark_eV": -0.3}, "Pd 4d": {"electrons_per_atom": 9.2, "centre_eV": -3.49, "lower_mark_eV": -5.3, "upper_mark_eV": -1.5}}, "states_at_the_fermi_level_per_eV_per_atom": 0.44, "mean_states_per_eV_per_atom_in_ranges_from_the_fermi_level": {"−1.5 to 0 eV": 0.83, "−0.3 to 0 eV": 0.56, "0 to 0.3 eV": 0.46, "0 to 1.5 eV": 0.69}, "shares_at_the_fermi_level_percent": {"V 3d": 34, "Pd 4d": 24, "Ta 5d": 22, "the rest": 19}, "states_at_the_fermi_level_per_eV_per_atom_of_its_element": {"Ta 5d": 0.58, "V 3d": 0.9, "Pd 4d": 0.16}}, "ground_state": {"method": "r²SCAN", "program": "our DFT code", "energy_above_hull_meV_per_atom": 15, "magnetic_order": "antiferromagnetic"}, "notes_on_the_results": {"notes": ["Within 1.5 eV of the Fermi level the density of states, per eV and atom and averaged over about 0.1 eV, is highest (1.34) at the lower end of that range. Within 1.5 eV of the Fermi level it is lowest (0.42) at +0.05 eV."]}, "run_times": {"this_property": ["Our DFT code, r²SCAN single point with density of states (12 atoms, 320 k-points, 1,800-point k-mesh for the density of states, spin-polarised): 87 s on 16 vCPUs (AMD EPYC)."]}}